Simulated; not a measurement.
{"formula": "ScN", "space_group": "Fm-3m", "property": "dielectric response", "method": {"name": "r²SCAN perturbation theory, at 0 K", "program": "dft", "known_error": "In our tests against measurements, in r²SCAN, electronic permittivities over 5, in transition metals' compounds, were typically 16% too high (12 crystals), and static ones over 40 were from 6 to 130% too high, the largest worst (8, mostly measured at room temperature)."}, "notes": ["In our tests on crystals that have gaps under 1.5 eV and no Pb or Bi, the electronic permittivity was up to 40% off.", "The indices and the reflectance, at normal incidence, hold well below the gap and above the vibrations, and the polarisability is by Clausius and Mossotti's relation.", "The listed frequencies are harmonic, at Γ and transverse, with each degenerate set given once. Stability away from Γ wasn't calculated."], "caution": "The crystal's structure or ground state is in some doubt; see the notes after the results.", "structure": {"cell": {"a": 4.498}, "sites": [["Sc", "4a", 0, 0, 0], ["N", "4b", 0.5, 0.5, 0.5]], "relaxed_in": "r²SCAN", "starting_structure": "a measured one from the Crystallography Open Database"}, "values": {"static_permittivity": 49.9, "electronic_permittivity": 10.2, "ionic_permittivity": 39.7, "refractive_index": 3.2, "principal_refractive_indices": [3.199, 3.199, 3.199], "birefringence": 0.0, "reflectance_below_the_gap": 0.274, "electronic_polarisability_Å3_per_formula_unit": 4.1, "static_permittivity_tensor": [[49.9, 0, 0], [0, 49.9, 0], [0, 0, 49.9]], "electronic_permittivity_tensor": [[10.2, 0, 0], [0, 10.2, 0], [0, 0, 10.2]], "born_charges_e": [{"site": "Sc", "mean": 4.15}, {"site": "N", "mean": -4.15}], "infrared_active_frequencies_cm-1": [297], "permittivity_that_each_adds": [39.7], "other_optical_frequencies_cm-1": [], "highest_polar_longitudinal_frequency_cm-1": 655}, "measured": ["Measured on ScN (Fm-3m): electronic permittivity 8.3 (film, spectroscopic ellipsometry).", "Measured on ScN (Fm-3m): highest zone-centre phonon 340.7 cm⁻¹ (film, spectroscopic ellipsometry).", "Measured: refractive index 2.46.", "Measured on ScN (Fm-3m): static permittivity 29.5 (film, spectroscopic ellipsometry).", "Measured on ScN (Fm-3m): zone-centre LO phonon 677 cm⁻¹ (film)."], "ground_state": {"method": "r²SCAN", "program": "dft", "energy_above_hull_meV_per_atom": 0, "magnetic_order": "none"}, "notes_on_the_results": {"notes": ["The ions' part of the static permittivity comes from the vibration at 297 cm⁻¹, whose kinetic energy is 76% N and 24% Sc.", "The structure's symmetry forbids piezoelectricity.", "The remaining notes are on the crystal's structure and ground state.", "In r²SCAN, a gap as narrow as this crystal's is often half the real one, or less."]}, "run_times": {"this_property": ["r²SCAN DFPT Γ-point phonons, permittivity and Born charges with their ground state (2 atoms, 10×10×10 k-mesh, 10×10×10 k-mesh for the field's response in a reduced basis): 31 s on 4 vCPUs (Intel Xeon)."]}}